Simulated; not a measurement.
{"formula": "ZnO", "space_group": "P6_3mc", "property": "the elastic constants, and the bulk, shear and Young's moduli, in HSE06", "method": {"name": "small strains in HSE06, starting from the crystal as relaxed in HSE06", "program": "dft", "run_in": "HSE06", "as_run": ["The DFT code strained the relaxed crystal in HSE06. Its stresses are corrected for a coarse k-mesh by runs of r²SCAN."], "in_general": "The crystal is relaxed in HSE06, with D3 dispersion if its ground state is in HSE06+D3 or has layers, chains or molecules, and strained slightly along each independent direction, in its magnetic order. Each cell's atoms are relaxed on a coarse k-mesh, and r²SCAN's change of stress on a fine one corrects for that, except in magnetic, correlated or nearly gapless insulators. The moduli are Hill's means at 0 K. The DFT code relaxes the crystal and each strained cell's atoms, and gives the stresses. Our own scripts combine them and fit the constants."}, "notes": ["The DFT code strained the relaxed crystal in HSE06. Its stresses are corrected for a coarse k-mesh by runs of r²SCAN."], "structure": {"cell": {"a": 3.249, "c": 5.223}, "sites": [["Zn", "2b", "1/3", "2/3", 0], ["O", "2b", "1/3", "2/3", 0.3803]], "relaxed_in": "HSE06", "starting_structure": "a measured one from the Crystallography Open Database"}, "values": {"bulk_modulus_in_HSE06_in_GPa": 145, "shear_modulus_in_HSE06_in_GPa": 47, "Young's_modulus_in_HSE06_in_GPa": 127}, "notes_on_the_results": {"notes": ["Elastic constants in GPa (atoms relaxed under strains of about 1%, x along a and y in the plane of a and b): C₁₁ = 213, C₁₂ = 121, C₁₃ = 104, C₃₃ = 220, C₄₄ = 42.8.", "A polycrystal, by Hill's mean: bulk modulus 145 GPa, shear modulus 46.9 GPa, Young's modulus 127 GPa, Poisson's ratio 0.35.", "Held at the hybrid's lattice and not its own, and with its atoms relaxed, r²SCAN gives a bulk modulus of 143 GPa and a shear modulus of 43.2 GPa."]}, "run_times": {"this_calculation": ["r²SCAN relaxation in a fixed cell for the elastic constants, 5 runs (4 atoms, 486 k-points): from 16 s to 38 s (both of those: 4 steps) on 4 vCPUs (Intel Xeon), summing to 2.2 min.", "HSE06 relaxation in a fixed cell for the elastic constants, 4 runs (4 atoms, 144 k-points): from 9 s (2 steps) to 24 s (3 steps) on 16 vCPUs (Intel Xeon), summing to 67 s.", "r²SCAN single point for the elastic constants, 8 runs (4 atoms): from 1 s (144 k-points) to 10 s (486 k-points) on 4 vCPUs (Intel Xeon), summing to 37 s.", "Together these used 29 vCPU-minutes."]}}